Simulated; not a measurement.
{"formula": "Ga2AlAsSe3", "space_group": "Cm", "property": "band gap", "method": {"name": "HSE06, without phonons or spin–orbit coupling, but for the values that name the coupling", "program": "dft", "known_error": "In our tests on 150 semiconductors to which it gave 1 to 4 eV, HSE06 missed the measured gap by 0.3 eV on average, and was up to about 1 eV too narrow in ionic ones."}, "notes": ["HSE06's band edges were sought on its k-mesh, at points where the ground state's bands lie at or near their edges, and where its own levels pointed to a narrower gap. So a place that symmetry doesn't fix is usually taken from those bands, and is only rough.", "Coordinates of k are in the reciprocal axes of the conventional cell."], "structure": {"cell": {"a": 13.002, "b": 3.873, "c": 6.789, "beta": 99.18}, "sites": [["Ga", "2a", 0, 0, 0], ["Ga", "2a", 0.4921, 0, 0.5077], ["Al", "2a", 0.2289, 0, 0.7672], ["As", "2a", 0.4212, 0, 0.8173], ["Se", "2a", 0.1817, 0, 0.0811], ["Se", "2a", 0.681, 0, 0.548], ["Se", "2a", 0.9214, 0, 0.3102]], "relaxed_in": "r²SCAN+rVV10", "starting_structure": "a calculated one, made by putting other elements into a structure from the Materials Project or the Crystallography Open Database and relaxing it with the learned potential PET-OMat"}, "values": {"band_gap_eV": 1.38, "gap_type": "indirect", "valence_top_at": "near k = (0.88, 0, −0.17)", "conduction_bottom_at": "Γ", "least_direct_gap_eV": 1.48, "least_direct_gap_at": "Γ", "band_gap_with_spin_orbit_eV": 1.38}, "ground_state": {"method": "r²SCAN+rVV10", "program": "dft", "energy_above_hull_meV_per_atom": 28, "band_gap_eV": 0.86, "magnetic_order": "none"}, "notes_on_the_results": {"notes": ["Spin–orbit coupling doesn't change the gap in r²SCAN on this structure, and so is taken not to change HSE06's."]}, "run_times": {"this_property": ["HSE06 single point with band energies (7 atoms, 96 k-points, bands at 3 k-points): 39 s on 16 vCPUs (Intel Xeon).", "r²SCAN single point, 2 runs (7 atoms): 18 s (240 k-points) and 19 s (60 k-points) on 4 vCPUs.", "r²SCAN single point with band energies, 3 runs (7 atoms, 128 k-points): from 9 s (bands at 10 k-points) to 23 s (bands at 226 k-points) on 4 vCPUs, summing to 43 s.", "r²SCAN+SOC single point with band energies (7 atoms, 96 k-points, with a search for the band edges over many further k-points): 30 s on 16 vCPUs (AMD EPYC).", "Together these used 24 vCPU-minutes.", "Of these, the runs added for a study of the band edges with spin–orbit coupling (methods run: r²SCAN, r²SCAN+SOC) used 13 vCPU-minutes.", "A calculation may also rest on runs that weren't added for it."]}}